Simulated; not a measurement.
{"formula": "Pd5GaAs", "space_group": "P4/mmm", "property": "surface energy and work function", "of": {"face": "(0 0 1)", "termination": "half a plane of As, with 2 Pd at 1.53 Å beneath it as cut"}, "method": {"name": "r²SCAN on a slab", "program": "dft", "known_error": "In our r²SCAN tests, work functions were 0.2 eV too low on average and up to 0.7 (37 faces of 16 crystals), and five elements' mean surface energies within 21% of measurement; compounds' are untested."}, "notes": ["The surface stress is rough: in our test on one face of a metal, it went from 0.8 to 1.9 N/m with the mesh and the thickness.", "The cut leaves half of one plane on each side, and a face that ends in a whole plane can have very different values.", "The cut breaks 25.5 Pd–As (2.50 Å) and 12.8 Pd–Pd (3.05 Å) bonds per nm², for the two new faces together.", "The slab is bare and stoichiometric. A learned potential (PET-OMat) chose its cut and starting positions, from which r²SCAN relaxed it. A reconstruction may have been missed, and no other thickness was tried."], "structure": {"cell": {"a": 3.957, "c": 6.889}, "sites": [["Pd", "1a", 0, 0, 0], ["Pd", "4i", 0, 0.5, 0.2786], ["Ga", "1c", 0.5, 0.5, 0], ["As", "1b", 0, 0, 0.5]], "relaxed_in": "r²SCAN", "starting_structure": "a calculated one from the Materials Project", "slab": {"atoms": 28, "thickness_A": 13.8, "surface_cell": {"a": 5.6, "b": 5.6, "gamma": 90.0}}}, "values": {"surface_energy_J_per_m2": 1.53, "work_function_eV": 5.23, "tensile_surface_stress_averaged_over_directions_N_per_m": 0.7, "outer_atoms_move_out_from_slab_middle_A": {"As": -0.27}}, "ground_state": {"method": "r²SCAN", "program": "dft", "energy_above_hull_meV_per_atom": 0, "magnetic_order": "none"}, "notes_on_the_results": {"notes": ["Another cut of this face gives 1.47 J/m², as the mean of its two sides."]}, "run_times": {"this_property": ["The learned potential PET-OMat, first guess at the structure, which DFT may not use (7 atoms): 8 s on 4 vCPUs (Intel Xeon).", "The learned potential PET-OMat, screening and relaxations of candidate slabs, 3 runs (at most 112 atoms): from 45 s (1 face) to 3.3 min (13 faces) on 16 vCPUs, summing to 5.1 min.", "r²SCAN relaxation in a fixed cell, 5 runs (cell with vacuum, 4 steps): from 17 s (14 atoms, 100 k-points) to 1.7 min (56 atoms, 30 k-points) on 16 vCPUs (AMD EPYC), summing to 4.0 min.", "r²SCAN single point, 6 runs: from 17 s (14 atoms, 10×10×10 k-mesh) to 1.8 min (56 atoms, 56 k-points, cell with vacuum) on 16 vCPUs (AMD EPYC), summing to 5.3 min.", "r²SCAN single point, 4 runs: from 44 s (7 atoms, 1,960 k-points) to 70 s (14 atoms, 196 k-points, cell with vacuum) on 4 vCPUs (AMD EPYC), summing to 3.8 min.", "Together these used 4.1 vCPU-hours.", "These runs were for 5 cuts of its faces together."]}}